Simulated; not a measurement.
{"formula": "Tl3Mn2CrF9", "space_group": "C2/m", "property": "refractive index and optical absorption", "method": {"name": "r²SCAN+U by independent particles, moved to HSE06's gap, without excitons, local fields, phonons or spin–orbit coupling", "program": "dft", "known_error": "We have no test on magnets, and in our tests on 54 other crystals with direct gaps over 1.2 eV, it missed the refractive index measured below the gap by 3% on average."}, "notes": ["In a magnet one shift for all transitions is crude, and those within an ion's own shell, which colour many such crystals, are missing. If p, d or f levels of Tl form a band edge, spin–orbit coupling mixes them, which can brighten a weak or forbidden transition, though not one that parity forbids, and can shrink the spread between polarisations.", "Spin–orbit coupling, which is left out, narrows the band gap by an estimated 0.15 eV, and may move the onsets by as much.", "The onsets share the error of HSE06's gap. In our tests on 44 magnetic insulators of 3d metals, HSE06 missed the measured gap, mostly an edge of absorption, by 0.7 eV on average, and was usually too wide.", "The remaining notes are on the crystal's structure and ground state.", "In our tests on five chlorides and bromides, the gap in r²SCAN with a U was up to 1.5 eV too narrow. We have tested no fluoride, whose gap may be several eV too narrow.", "With spin–orbit coupling a gap in r²SCAN+U is usually too narrow, so it needn't be nearer the real one than the gap without.", "r²SCAN+U can choose the wrong magnetic order, or give one to a crystal that really has none.", "With a U, an order of the d orbitals can distort a crystal far more than it really does."], "caution": "The crystal's structure or ground state is in some doubt; see the notes after the results.", "values": {"refractive_index_at_long_wavelengths": 1.78, "electronic_permittivity": 3.17, "refractive_index_at_589_nm": 1.82, "birefringence_at_long_wavelengths": 0.01, "birefringence_at_589_nm": 0.008, "abbe_number": null, "onset_of_direct_absorption_at_1_per_μm_eV": 3.25, "onset_above_band_gap_eV": 0.72, "onset_of_direct_absorption_at_10_per_μm_eV": 5.63, "direct_absorption_at_589_nm_per_μm": 0, "efficiency_of_an_ideal_solar_cell_0.5_μm_thick_by_direct_absorption_percent": 2.5}, "structure": {"cell": {"a": 10.587, "b": 5.891, "c": 7.36, "beta": 92.92}, "sites": [["Tl", "2a", 0, 0, 0], ["Tl", "4i", 0.3277, 0, 0.6646], ["Mn", "4i", 0.3386, 0, 0.1656], ["Cr", "2c", 0, 0, 0.5], ["F", "2b", 0, 0.5, 0], ["F", "4e", 0.25, 0.25, 0], ["F", "4i", 0.1856, 0, 0.3321], ["F", "8j", 0.0734, 0.2413, 0.666]], "relaxed_in": "r²SCAN+U (U = 1.7 eV on Mn and 1 eV on Cr)", "starting_structure": "a calculated one from the Alexandria database"}, "ground_state": {"method": "r²SCAN+U", "program": "dft", "energy_above_hull_meV_per_atom": 20, "magnetic_order": "antiferromagnetic"}, "notes_on_the_results": {"notes": ["Every transition is moved up by 1.24 eV, which makes the least direct gap 2.60 eV, as in HSE06. The band gap in HSE06 is 2.53 eV, and without phonons nothing is absorbed between the two.", "The transition across r²SCAN+U's least direct gap is forbidden or nearly so: its Kane energy 2|p|²/m is under 0.01 eV. The first transition at that point whose mean Kane energy is 1 eV or more lies 3.04 eV higher.", "Direct absorption that is under 1 per μm, but can still matter in a thick piece, begins at the least direct gap of 2.60 eV.", "Some polarisation reaches 1 per μm at 3.19 eV, and at 3.33 eV all of them do, a spread of 0.14 eV. The first polarisation lies at 24° from a and the last along b, 90° apart.", "Up to 10 eV, the mean ε₂, smoothed by 0.1 eV, has a peak of 3.7 at 7.7 eV.", "The mean index rises by 0.0294 from 656 to 486 nm, for an Abbe number of 27.8, which doesn't count, since the crystal absorbs at or near those wavelengths.", "Sunlight (AM1.5G) offers 5.8 mA/cm² above the band gap of 2.53 eV, of which a film 500 nm thick on a mirror, with no reflection at its front, absorbs 1.2 by direct transitions. With only the radiative loss of a perfect absorber with that gap, a film's efficiency would be 2.5%.", "The remaining notes are on the crystal's structure and ground state.", "The crystal's relaxation began in space group P-3m1 with 15 atoms in the primitive cell, and didn't keep that symmetry.", "The ground state's band edges weren't searched for again with spin–orbit coupling, so its gap with that may be too wide."]}, "run_times": {"this_property": ["HSE06 single point with band energies (30 atoms, 18 k-points, bands at 6 k-points, spin-polarised): 81 s on 16 vCPUs (Intel Xeon).", "r²SCAN+U single point with independent-particle optics (30 atoms, 90 k-points, 45-point k-mesh for the optics, 272 bands, k·p interpolation between the k-points, spin-polarised): 2.1 min on 16 vCPUs (Intel Xeon).", "r²SCAN+U single point with independent-particle optics (30 atoms, 90 k-points, 1 k-point for the optics, 70 empty bands, spin-polarised): 40 s on 16 vCPUs (AMD EPYC).", "Together these used 66 vCPU-minutes."]}}